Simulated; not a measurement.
{"formula": "SrC2", "space_group": "I4/mmm", "property": "relaxed structure and ground state", "method": {"name": "vdW-DF-cx", "program": "VASP 6.6.1", "in_general": "The crystal is relaxed with density functional theory in VASP, a plane-wave PAW code, using vdW-DF-cx, a nonlocal van der Waals functional, with spin. DFT starts from a learned potential's guess (PET-MAD or PET-OMat) where that lies near the starting structure, and from the starting structure too where the guess goes far. A few collinear magnetic orders are tried wherever a moment survives, and the relaxation keeps the starting symmetry unless such an order lowers it. All this is at 0 K, for perfectly ordered crystals, without zero-point energy, spin–orbit coupling or a Hubbard U. VASP gives the energies, forces and stresses, and our own optimiser moves the atoms and the cell, with the stress corrected for the finite cutoff."}, "structure": {"cell": {"a": 4.059, "c": 6.773}, "sites": [["Sr", "2a", 0, 0, 0], ["C", "4e", 0, 0, 0.4067]], "relaxed_in": "vdW-DF-cx", "starting_structure": "a calculated one from the Materials Project", "before_relaxation": {"space_group": "I4/mmm", "cell": {"a": 4.098, "c": 6.813}, "sites": [["Sr", "2a", 0, 0, 0], ["C", "4e", 0, 0, 0.4079]]}}, "values": {"volume_Å3_per_atom": 18.59, "density_g_per_cm3": 3.32, "formation_energy_eV_per_atom": -0.034, "band_gap_eV": 1.53, "least_direct_gap_eV": 2.36, "magnetic_order": "none"}, "notes_on_the_results": {"notes": ["Relaxed SrC₂: space group I4/mmm, 3 atoms in the primitive cell, 18.59 Å³ per atom, 3.32 g/cm³", "Neighbours: Sr has 10 C (2 at 2.75 and 8 at 2.94 Å). C has 1 C at 1.26 Å and 5 Sr (1 at 2.75 and 4 at 2.94 Å).", "Formation energy: −0.034 eV per atom, from fcc Sr (space group Fm-3m) and graphite (space group P6_3/mmc).", "Magnetism: no moments survive from a start with parallel spins.", "Band gap (vdW-DF-cx): 1.53 eV, indirect, from a point near k = (0, 0, 0.8) to the zone-boundary point k = (0.5, 0.5, 0). The least direct gap is 2.36 eV, at the zone-boundary point k = (0.5, 0.5, 0). Here k is in the reciprocal axes of the conventional cell."]}, "run_times": {"this_calculation": ["VASP, vdW-DF-cx single point, 2 runs (3 atoms): 13 s (75 k-points, spin-polarised, light settings) and 30 s (432 k-points) on 16 vCPUs.", "The learned potential PET-OMat, finite-difference Hessian to precondition DFT's relaxation (3 atoms): 10 s on 4 vCPUs (AMD EPYC).", "VASP, vdW-DF-cx relaxation (3 atoms, 75 k-points, 4 steps): 39 s on 16 vCPUs (Intel Xeon).", "VASP, vdW-DF-cx single point with band energies (3 atoms, 200 k-points, bands at 116 k-points): 20 s on 16 vCPUs (Intel Xeon).", "Together these used 28 vCPU-minutes."]}}